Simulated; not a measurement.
{"formula": "YF3", "space_group": "Cmcm", "property": "Seebeck coefficient against doping and temperature", "of": {"carriers": "holes"}, "method": {"name": "Boltzmann equation at a constant relaxation time, on HSE06's bands with spin–orbit coupling, as our own script fitted them to its levels and r²SCAN's", "program": "The DFT code and BoltzTraP2 26.3.1", "known_error": "In our only tests with gaps over 1 eV in r²SCAN, on three oxides and TiCoSb, whose gaps reach 2.2 eV, it fell short of all 14 measured coefficients, typically by a third."}, "notes": ["BoltzTraP2 interpolated the bands from 154 k-points that symmetry leaves distinct, and misses further points near the edges by about 1 meV.", "Each mass is that of one parabolic band with as many holes and the same conductivity or Seebeck coefficient.", "The values without an axis are for grains of all orientations side by side.", "While one sign of carrier conducts, the coefficient depends on how the relaxation time changes with energy, and not on its length. The second set of values has scattering in proportion to the density of states, which in doped crystals missed measurements by more, nearly always falling short, and sometimes had the wrong sign.", "Doping only moves the Fermi level in the static crystal's bands, which is crude at 10²¹ per cm³. Phonon drag and polarons are left out, and whether the crystal can be so doped or so heated isn't calculated.", "The remaining notes are on the crystal's structure and ground state.", "The gap of a halide in r²SCAN is typically 25 to 35% too narrow, by our tests."], "caution": "Some of these results are doubtful; see the notes after them.", "values": {"net_doping_per_cm3": [1e+18, 1e+19, 1e+20, 1e+21], "seebeck_coefficient_microvolt_per_K": {"300 K": [732, 534, 343, 182], "600 K": [860, 662, 464, 272], "900 K": [912, 714, 516, 320]}, "seebeck_coefficient_with_scattering_by_density_of_states_microvolt_per_K": {"300 K": [604, 406, 216, 63], "600 K": [750, 551, 354, 168], "900 K": [832, 634, 436, 244]}, "seebeck_coefficient_by_axis_microvolt_per_K": {"a": {"300 K": [750, 553, 360, 191], "600 K": [864, 666, 469, 275], "900 K": [922, 724, 526, 330]}, "b": {"300 K": [716, 518, 327, 170], "600 K": [852, 653, 456, 265], "900 K": [902, 704, 505, 309]}, "c": {"300 K": [764, 566, 373, 205], "600 K": [875, 677, 479, 285], "900 K": [926, 728, 529, 332]}}, "conductivity_over_relaxation_time_1e18_per_ohm_m_s": {"300 K": [0.0067, 0.067, 0.66, 5.7], "600 K": [0.0038, 0.038, 0.38, 3.6], "900 K": [0.0027, 0.027, 0.27, 2.6]}, "conductivity_over_relaxation_time_by_axis_1e18_per_ohm_m_s": {"a": {"300 K": [0.0043, 0.043, 0.42, 3.9], "600 K": [0.0026, 0.026, 0.26, 2.5], "900 K": [0.0019, 0.019, 0.19, 1.9]}, "b": {"300 K": [0.012, 0.12, 1.2, 9.5], "600 K": [0.0063, 0.063, 0.62, 5.8], "900 K": [0.0043, 0.043, 0.43, 4.1]}, "c": {"300 K": [0.0037, 0.037, 0.37, 3.5], "600 K": [0.0025, 0.025, 0.25, 2.4], "900 K": [0.0019, 0.019, 0.19, 1.9]}}, "fermi_level_below_the_valence_band_top_eV": {"300 K": [-0.14, -0.08, -0.02, 0.05], "600 K": [-0.38, -0.26, -0.14, -0.02], "900 K": [-0.64, -0.47, -0.29, -0.11]}, "conductivity_mass_in_electron_masses": {"300 K": [4.2, 4.2, 4.3, 5.0], "600 K": [7.4, 7.4, 7.5, 7.9], "900 K": [10, 10, 10, 11]}, "seebeck_mass_in_electron_masses": {"300 K": [6.3, 6.4, 6.6, 8.2], "600 K": [8.5, 8.5, 8.6, 8.7], "900 K": [8.5, 8.5, 8.6, 8.5]}, "highest_power_factor_over_relaxation_time_1e10_W_per_m_K2_s": {"300 K": 19, "600 K": 26, "900 K": 27}, "doping_at_that_power_factor_per_cm3": {"300 K": 1e+21, "600 K": 1e+21, "900 K": 1e+21}, "seebeck_coefficient_at_that_power_factor_microvolt_per_K": {"300 K": 182, "600 K": 272, "900 K": 320}, "gap_of_these_bands_eV": 9.86}, "structure": {"cell": {"a": 3.588, "b": 7.747, "c": 6.886}, "sites": [["Y", "4c", 0, 0.2511, 0.25], ["F", "4c", 0, 0.5506, 0.25], ["F", "8f", 0, 0.1565, 0.5663]], "relaxed_in": "r²SCAN", "starting_structure": "a calculated one from the Open Quantum Materials Database"}, "ground_state": {"method": "r²SCAN", "program": "dft", "energy_above_hull_meV_per_atom": 27, "magnetic_order": "none"}, "notes_on_the_results": {"notes": ["The bands are r²SCAN's, corrected by a fit to HSE06's own levels at 56 k-points. Near the edges the fit misses a point that is left out of it by about 4 meV, on average.", "The bands have a gap of 9.86 eV, against a gap of 8.36 eV in r²SCAN with spin–orbit coupling.", "Within 0.3 eV of their top, the valence bands have maxima at Γ (one valley), at a point near k = (0, 0.69, 0) (2 valleys, 0.07 eV lower), at a point near k = (0.5, 0, 0) (2 valleys, 0.09 eV lower), at a point near k = (0.29, 0.31, 0) (4 valleys, 0.17 eV lower) and further off at other points. Here k is in the reciprocal axes of the conventional cell. Valleys with a barrier of under 15 meV between them count as one.", "The highest power factor is sought among the dopings of 10¹⁷ to 10²¹ per cm³ that give the coefficient the carriers' own sign, and leave the Fermi level within 0.5 eV of the gap. At 300, 600 and 900 K it is still rising at one of those limits.", "The remaining notes are on the crystal's structure and ground state.", "The crystal lies 27 meV per atom above another structure of this formula, a measured one (COD 4124705) in space group Pnma."]}, "run_times": {"this_property": ["r²SCAN+SOC single point with band energies, 2 runs (8 atoms, 120 k-points): 6 s (bands at 102 k-points) and 11 s (bands at 88 k-points) on 16 vCPUs.", "r²SCAN+SOC single point with band energies, 2 runs (8 atoms, 120 k-points): 12 s (bands at 8 k-points) and 22 s (bands at 20 k-points) on 4 vCPUs (Intel Xeon).", "Gaussian-process model of a hybrid's correction to the bands, 3 runs: 1 to 2 s each on 4 vCPUs (AMD EPYC), summing to 4 s.", "HSE06+SOC single point with band energies, 2 runs (8 atoms, 81 k-points, light settings): 19 s (bands at 16 k-points) and 22 s (bands at 20 k-points) on 16 vCPUs (AMD EPYC).", "BoltzTraP2, band interpolation and Boltzmann transport (8 atoms, 13 bands, 154 irreducible k-points): 8 s on 4 vCPUs (AMD EPYC).", "BoltzTraP2, band interpolation and search for valleys (8 atoms, 13 bands, 154 irreducible k-points): 3 s on 4 vCPUs (AMD EPYC).", "Together these used 19 vCPU-minutes."]}}